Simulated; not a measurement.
{"formula": "OsClF3", "space_group": "P-1", "property": "electric field gradients and quadrupole couplings", "method": {"name": "r²SCAN+rVV10", "program": "dft", "known_error": "These runs use the DFT code's usual PAW data, as the ground state did."}, "notes": ["The gradients are for atoms at rest. Vzz is the tensor's principal value of largest size. A coupling is the size of eQVzz/h, for the isotope's tabulated quadrupole moment Q (Stone, IAEA, INDC(NDS)-0833, 2021). A site's number counts its element's sites in the structure's order.", "Spin–orbit coupling is left out, which can move the gradients at and beside Os. In our tests it moved some heavy elements' by next to nothing, and Bi's in Bi₂Se₃ by over half.", "We haven't compared a gradient at Os with measurement, so the known error doesn't cover it.", "The gradients are those of the magnetic state, whose order, uneven filling of the orbitals or slight distortion can give a site a gradient or an asymmetry that the structure's symmetry forbids. Where it makes a site's atoms differ, the largest is given. An NQR line leaves out the hyperfine field of that order, which would split it.", "The gradient at Os depends on how its open d shell is filled, which spin–orbit coupling, left out here, can change. In our tests on four salts of Fe with nearly degenerate d orbitals, the splittings were mostly 1.6 to 3 times too large.", "The remaining notes are on the crystal's structure and ground state.", "Without a U, the gap in r²SCAN+rVV10 of a compound with moments on an open d shell can be several times too narrow.", "The magnetic orders were compared without spin–orbit coupling, which is strong on Os, and can change which is lowest.", "r²SCAN+rVV10 can choose the wrong magnetic order, or give one to a crystal that really has none."], "caution": "The crystal's structure or ground state is in some doubt; see the notes after the results.", "values": {"sites": {"Os": {"Vzz_1e21_V_per_m2": 48.5, "asymmetry": 0.44, "Vzz_axis": "at 82° to its shortest bond (to F)", "isotope": "189Os", "quadrupole_coupling_size_MHz": 1009, "highest_NQR_line_MHz": 521}, "Cl": {"Vzz_1e21_V_per_m2": 19.2, "asymmetry": 0.34, "isotope": "35Cl", "quadrupole_coupling_size_MHz": 38.0, "highest_NQR_line_MHz": 19.4}, "F1": {"Vzz_1e21_V_per_m2": 13.5, "asymmetry": 0.19}, "F2": {"Vzz_1e21_V_per_m2": 13.6, "asymmetry": 0.23}, "F3": {"Vzz_1e21_V_per_m2": 12.3, "asymmetry": 0.78}}}, "structure": {"cell": {"a": 5.347, "b": 5.421, "c": 5.849, "alpha": 95.35, "beta": 102.18, "gamma": 92.27}, "sites": [["Os", "2i", 0.2071, 0.0524, 0.0747], ["Cl", "2i", 0.1785, 0.2716, 0.4017], ["F", "2i", 0.2311, 0.3371, 0.9224], ["F", "2i", 0.2845, 0.7753, 0.2366], ["F", "2i", 0.352, 0.8815, 0.8262]], "relaxed_in": "r²SCAN+rVV10", "starting_structure": "a calculated one from the Alexandria database"}, "ground_state": {"method": "r²SCAN+rVV10", "program": "dft", "energy_above_hull_meV_per_atom": 29, "magnetic_order": "antiferromagnetic"}, "notes_on_the_results": {"notes": ["By Löwdin's projections in the DFT code, Os's d orbitals hold 5.83 electrons, and dxy + dx²−y² − (dxz + dyz)/2 − dz² is −0.20, with z along the axis of Vzz. These counts move charge from anions to cations, so they compare only between sites with like neighbours, and to about 0.03 electron. A positive imbalance makes Vzz more positive, but uneven p orbitals, which aren't counted, often outweigh it.", "The remaining notes are on the crystal's structure and ground state.", "The crystal's relaxation moved far from the starting structure."]}, "run_times": {"this_property": ["r²SCAN+rVV10 single point with electric field gradients (20 atoms, 144 k-points, spin-polarised): 65 s on 16 vCPUs (Intel Xeon).", "r²SCAN+rVV10 single point (20 atoms, 144 k-points, spin-polarised): 50 s on 16 vCPUs (Intel Xeon).", "Together these used 31 vCPU-minutes."]}}